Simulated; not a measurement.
{"formula": "LuBr2Cl", "space_group": "C2", "property": "band gap", "method": {"name": "HSE06, without phonons or spin–orbit coupling, but for the values that name the coupling", "program": "dft"}, "notes": ["The change that spin–orbit coupling makes to the gap is from HSE06 made self-consistent with it.", "Coordinates of k are in the reciprocal axes of the conventional cell."], "values": {"band_gap_eV": 5.24, "gap_type": "indirect", "valence_top_at": "Γ", "conduction_bottom_at": "zone-boundary point k = (0, 1, 0)", "least_direct_gap_eV": 5.34, "least_direct_gap_at": "zone-boundary point k = (0, 1, 0)", "band_gap_with_spin_orbit_eV": 5.13, "least_direct_gap_with_spin_orbit_eV": 5.29}, "structure": {"cell": {"a": 6.757, "b": 11.89, "c": 6.596, "beta": 108.73}, "sites": [["Lu", "2a", 0, 0, 0], ["Lu", "2a", 0, 0.3343, 0], ["Br", "4c", 0.2303, 0.1663, 0.2538], ["Br", "4c", 0.2485, 0.3406, 0.745], ["Cl", "4c", 0.2506, 0.4852, 0.226]], "relaxed_in": "r²SCAN+rVV10", "starting_structure": "a guess, made by putting other elements into another crystal's structure, and relaxing or resizing it with learned potentials"}, "ground_state": {"method": "r²SCAN+rVV10", "program": "dft", "energy_above_hull_meV_per_atom": 2, "band_gap_eV": 4.45, "magnetic_order": "none"}, "notes_on_the_results": {"on_the_method": {"known_error": "In our tests on ten ionic halides to which it gave 4 to 6 eV, HSE06 was 1.1 to 2.6 eV narrower than the measured band gap."}}, "run_times": {"this_property": ["HSE06 single point with band energies (8 atoms, 3×3×3 k-mesh, bands at 5 k-points): 13 s on 16 vCPUs (Intel Xeon).", "r²SCAN+SOC single point with band energies (8 atoms, 3×3×3 k-mesh, with a search for the band edges over many further k-points): 10 s on 16 vCPUs (Intel Xeon).", "HSE06+SOC single point with band energies (8 atoms, 3×3×3 k-mesh, bands at 1 k-point): 97 s on 16 vCPUs (Intel Xeon).", "r²SCAN single point, 2 runs (8 atoms): 7 s (36 k-points) and 21 s (180 k-points) on 4 vCPUs (Intel Xeon).", "r²SCAN single point with band energies, 2 runs (8 atoms, 36 k-points): 14 s (bands at 10 k-points) and 30 s (bands at 97 k-points) on 4 vCPUs (Intel Xeon).", "Together these used 37 vCPU-minutes."]}}